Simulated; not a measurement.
{"formula": "RbMgI3", "space_group": "Pnma", "property": "phonon spectrum", "method": {"name": "harmonic phonons by finite displacements in r²SCAN+rVV10", "program": "The DFT code for the forces and phonopy 4.13 for the interpolation, with our own scripts for the force constants and sums", "known_error": "In our tests of r²SCAN on insulators without moments, the highest optical frequency at Γ, without any longitudinal shift, was typically 1.3% from the measured one (91 crystals) and the entropy at 298 K 1.2% (62), with nine in ten within about 6 and 4%, but one soft polar mode was 30% too low."}, "notes": ["The force constants are from frozen waves at 8 distinct wavevectors, on a superlattice that is at least 8 Å across.", "The LO–TO splitting is from Born charges and ε∞ found by perturbation theory with r²SCAN.", "The optical frequencies at Γ are without the shift of the longitudinal modes.", "On a superlattice under 10 Å across the displacements may be off by 5% or more, since it has few of the long waves on which they rest.", "The sums over the modes are given whether or not the crystal survives to each temperature, and leave out anharmonicity and thermal expansion.", "An instability between the calculated wavevectors could be missed, as could a weak one to a uniform strain.", "The Debye temperature is that of a Debye spectrum with the same mean frequency, and can lie far from the usual one, which rests on the sound waves.", "The dispersion's lines are in the reciprocal axes of the conventional cell, and run from Γ up to the wave that doubles the primitive cell. A point with * is interpolated, which is least sure for the lowest branches, and can make a real mode imaginary. At ζ = 0 the longitudinal modes have their shift for that direction. On a superlattice under 10 Å across, a low mode with * can be off by half or more, as one was in our test of HfVGe.", "Wavevectors q are in the reciprocal axes of the conventional cell.", "The values leave out spin–orbit coupling.", "The remaining notes are on the crystal's structure and ground state.", "The gap of a halide in r²SCAN+rVV10 is typically 25 to 35% too narrow, by our tests.", "With spin–orbit coupling a gap in r²SCAN+rVV10 is usually too narrow, so it needn't be nearer the real one than the gap without."], "caution": "The crystal's structure or ground state is in some doubt; see the notes after the results.", "values": {"has_imaginary_modes": false, "highest_frequency_cm-1": 263, "optical_frequencies_at_gamma_cm-1": [26, 28, 28, 35, 36, 40, 42, 44, 46, 48, 50, 54, 55, 56, 58, 59, 60, 62, 64, 64, 64, 65, 65, 68, 68, 69, 71, 77, 78, 78, 78, 80, 80, 81, 82, 88, 88, 90, 93, 93, 94, 105, 106, 106, 108, 146, 146, 148, 149, 195, 202, 202, 203, 232, 234, 245, 260], "highest_longitudinal_frequency_at_gamma_cm-1": 263, "frequencies_at_zone_boundary_cm-1": {"q = (0, 0, 1/2)": [14, 14, 16, 16, 25, 25, 36, 36, 42, 42, 42, 42, 50, 50, 52, 52, 58, 58, 61, 61, 62, 62, 64, 64, 65, 65, 69, 69, 72, 72, 73, 73, 79, 79, 82, 82, 84, 84, 89, 89, 91, 91, 93, 93, 104, 104, 108, 108, 146, 146, 148, 148, 198, 198, 203, 203, 240, 240, 262, 262], "q = (1/2, 0, 0)": [20, 20, 26, 26, 28, 28, 37, 37, 38, 38, 43, 43, 45, 45, 56, 56, 57, 57, 58, 58, 62, 62, 63, 63, 66, 66, 67, 67, 72, 72, 74, 74, 77, 77, 79, 79, 85, 85, 91, 91, 92, 92, 96, 96, 105, 105, 108, 108, 147, 147, 147, 147, 194, 194, 223, 223, 237, 237, 252, 252], "q = (1/2, 0, 1/2)": [22, 22, 23, 23, 30, 30, 35, 35, 36, 36, 47, 47, 47, 47, 53, 53, 56, 56, 57, 57, 63, 63, 64, 64, 66, 66, 67, 67, 74, 74, 74, 74, 75, 75, 77, 77, 88, 88, 89, 89, 92, 92, 96, 96, 105, 105, 108, 108, 147, 147, 147, 147, 194, 194, 217, 217, 242, 242, 250, 250], "q = (0, 1/2, 0)": [41, 41, 44, 44, 48, 48, 51, 51, 53, 53, 59, 59, 60, 60, 62, 62, 62, 62, 69, 69, 69, 69, 71, 71, 72, 72, 72, 72, 76, 76, 77, 77, 79, 79, 87, 87, 87, 87, 90, 90, 95, 95, 98, 98, 102, 102, 102, 102, 139, 139, 139, 139, 195, 195, 196, 196, 232, 232, 232, 232], "q = (0, 1/2, 1/2)": [42, 42, 43, 43, 48, 48, 52, 52, 55, 55, 57, 57, 60, 60, 61, 61, 65, 65, 66, 66, 69, 69, 71, 71, 71, 71, 72, 72, 76, 76, 78, 78, 82, 82, 85, 85, 88, 88, 89, 89, 96, 96, 97, 97, 101, 101, 103, 103, 139, 139, 139, 139, 194, 194, 197, 197, 231, 231, 232, 232], "q = (1/2, 1/2, 1/2)": [44, 44, 44, 44, 49, 49, 49, 49, 56, 56, 56, 56, 60, 60, 60, 60, 63, 63, 63, 63, 67, 67, 67, 67, 71, 71, 71, 71, 80, 80, 80, 80, 85, 85, 85, 85, 89, 89, 89, 89, 95, 95, 95, 95, 102, 102, 102, 102, 139, 139, 139, 139, 194, 194, 194, 194, 234, 234, 234, 234], "q = (1/2, 1/2, 0)": [45, 45, 45, 45, 50, 50, 50, 50, 54, 54, 54, 54, 59, 59, 59, 59, 65, 65, 65, 65, 68, 68, 68, 68, 71, 71, 71, 71, 80, 80, 80, 80, 85, 85, 85, 85, 88, 88, 88, 88, 96, 96, 96, 96, 102, 102, 102, 102, 139, 139, 139, 139, 194, 194, 194, 194, 234, 234, 234, 234]}, "dispersion_cm-1": {"(ζ, 0, 0)": {"ζ = 0": [0, 0, 0, 26, 28, 28, 35, 38, 40, 42, 44, 46, 47, 50, 54, 55, 56, 58, 59, 60, 62, 64, 64, 64, 65, 65, 68, 68, 69, 71, 77, 78, 78, 80, 80, 81, 82, 83, 88, 88, 90, 93, 94, 97, 105, 106, 106, 108, 146, 146, 148, 149, 202, 202, 203, 232, 232, 234, 245, 260], "ζ = 1/4*": [12, 15, 19, 24, 26, 30, 35, 38, 38, 43, 43, 45, 49, 49, 52, 54, 55, 56, 60, 62, 62, 62, 63, 64, 64, 66, 67, 69, 70, 74, 74, 76, 77, 78, 79, 80, 84, 85, 87, 90, 91, 94, 94, 96, 105, 105, 107, 107, 146, 146, 148, 148, 194, 199, 214, 229, 235, 235, 246, 258], "ζ = 1/2": [20, 20, 26, 26, 28, 28, 37, 37, 38, 38, 43, 43, 45, 45, 56, 56, 57, 57, 58, 58, 62, 62, 63, 63, 66, 66, 67, 67, 72, 72, 74, 74, 77, 77, 79, 79, 85, 85, 91, 91, 92, 92, 96, 96, 105, 105, 108, 108, 147, 147, 147, 147, 194, 194, 223, 223, 237, 237, 252, 252]}, "(0, ζ, 0)": {"ζ = 0": [0, 0, 0, 26, 28, 28, 35, 36, 40, 42, 44, 46, 47, 50, 54, 55, 56, 58, 59, 60, 62, 64, 64, 64, 65, 65, 68, 68, 69, 71, 77, 78, 78, 80, 80, 81, 81, 82, 88, 88, 90, 93, 93, 94, 105, 106, 106, 108, 146, 148, 149, 195, 202, 202, 203, 211, 232, 234, 245, 260], "ζ = 1/4*": [32, 33, 34, 37, 40, 41, 44, 48, 48, 48, 50, 51, 51, 51, 52, 55, 61, 62, 62, 62, 66, 67, 68, 68, 70, 70, 72, 72, 76, 77, 80, 81, 82, 83, 83, 84, 84, 85, 87, 87, 88, 91, 91, 95, 103, 103, 103, 103, 168, 170, 173, 176, 178, 179, 190, 205, 228, 232, 236, 237], "ζ = 1/2": [41, 41, 44, 44, 48, 48, 51, 51, 53, 53, 59, 59, 60, 60, 62, 62, 62, 62, 69, 69, 69, 69, 71, 71, 72, 72, 72, 72, 76, 76, 77, 77, 79, 79, 87, 87, 87, 87, 90, 90, 95, 95, 98, 98, 102, 102, 102, 102, 139, 139, 139, 139, 195, 195, 196, 196, 232, 232, 232, 232]}, "(0, 0, ζ)": {"ζ = 0": [0, 0, 0, 26, 28, 28, 35, 36, 40, 42, 44, 46, 49, 50, 54, 55, 56, 58, 59, 60, 62, 64, 64, 64, 65, 65, 68, 68, 69, 71, 77, 78, 78, 78, 80, 81, 81, 88, 88, 90, 91, 93, 93, 94, 106, 106, 106, 108, 146, 146, 148, 149, 195, 202, 202, 204, 234, 245, 260, 263], "ζ = 1/4*": [7, 8, 13, 21, 23, 32, 34, 38, 39, 42, 43, 45, 49, 50, 52, 54, 58, 59, 59, 60, 62, 64, 64, 64, 64, 65, 68, 69, 69, 72, 75, 76, 78, 79, 80, 82, 82, 87, 89, 89, 91, 92, 93, 94, 104, 105, 107, 108, 146, 146, 148, 148, 196, 201, 202, 203, 236, 243, 260, 263], "ζ = 1/2": [14, 14, 16, 16, 25, 25, 36, 36, 42, 42, 42, 42, 50, 50, 52, 52, 58, 58, 61, 61, 62, 62, 64, 64, 65, 65, 69, 69, 72, 72, 73, 73, 79, 79, 82, 82, 84, 84, 89, 89, 91, 91, 93, 93, 104, 104, 108, 108, 146, 146, 148, 148, 198, 198, 203, 203, 240, 240, 262, 262]}}, "density_of_states": {"bin_width_cm-1": 20, "percent_of_modes": [1, 7, 20, 28, 18, 7, 1, 3, 3, 5, 1, 5, 1, 0]}, "mean_frequency_cm-1": 94, "mean_frequency_by_element_cm-1": {"Rb": 67, "Mg": 185, "I": 72}, "debye_temperature_of_the_mean_frequency_K": 180, "widest_gap_cm-1": 31, "branch_groups": [{"branches": 48, "range_cm-1": [0, 108], "kinetic_energy_percent": {"I": 73, "Rb": 25}}, {"branches": 12, "range_cm-1": [139, 263], "kinetic_energy_percent": {"Mg": 91}}], "zero_point_energy_meV_per_atom": 17.4, "vibrational_free_energy_meV_per_atom": {"50 K": 15, "100 K": 6, "200 K": -27, "298 K": -72, "600 K": -256, "1000 K": -559}, "vibrational_entropy_J_per_K_mol_atoms": {"50 K": 11.0, "100 K": 23.7, "200 K": 39.3, "298 K": 49.0, "600 K": 66.2, "1000 K": 78.9}, "isochoric_heat_capacity_J_per_K_mol_atoms": {"50 K": 15.2, "100 K": 21.0, "200 K": 23.7, "298 K": 24.4, "600 K": 24.8, "1000 K": 24.9}, "isochoric_specific_heat_at_298_K_J_per_g_K": 0.249, "mean_on_site_force_constant_N_per_m": {"Rb": 25, "Mg": 53, "I": 46}, "rms_displacement_along_one_axis_at_298_K_Å": {"Rb": 0.169, "Mg": 0.148, "I": 0.142}, "rms_displacement_along_one_axis_at_0_K_Å": {"Rb": 0.057, "Mg": 0.067, "I": 0.047}, "rms_displacement_by_axis_at_298_K_Å": {"Rb": {"a": 0.182, "b": 0.158, "c": 0.166}, "Mg": {"a": 0.154, "b": 0.141, "c": 0.148}, "I": {"a": 0.146, "b": 0.14, "c": 0.141}}}, "structure": {"cell": {"a": 10.207, "b": 4.374, "c": 16.586}, "sites": [["Rb", "4c", 0.0639, 0.25, 0.1735], ["Mg", "4c", 0.3395, 0.25, 0.9446], ["I", "4c", 0.2208, 0.25, 0.7912], ["I", "4c", 0.3281, 0.25, 0.5047], ["I", "4c", 0.4747, 0.25, 0.1023]], "relaxed_in": "r²SCAN+rVV10", "starting_structure": "a calculated one from the Alexandria database"}, "ground_state": {"method": "r²SCAN+rVV10", "program": "dft", "energy_above_hull_meV_per_atom": 0, "magnetic_order": "none"}, "notes_on_the_results": {"notes": ["The zone's boundary is listed only where a wave doubles the cell. The softest mode there has 77% of its kinetic energy on I and 18% on Rb, and moves the atoms mostly along a.", "The remaining notes are on the crystal's structure and ground state.", "Only estimates put some other structures of this formula higher, so one may still be lower. They rest partly on a stored DFT result in the DFT code's r²SCAN, shifted by a fit to the scale of the DFT code's r²SCAN+rVV10, and partly on structures that a learned potential relaxed, and DFT didn't.", "The ground state's band edges weren't searched for again with spin–orbit coupling, so its gap with that may be too wide."]}, "run_times": {"this_property": ["r²SCAN+rVV10 single point (20 atoms, 32 k-points): 52 s on 4 vCPUs (Intel Xeon).", "r²SCAN+rVV10 single point, 82 runs: from 10 s (20 atoms, 32 k-points) to 90 s (40 atoms, 16 k-points) on 16 vCPUs, summing to 65 min.", "r²SCAN DFPT permittivity and Born charges with their ground state (20 atoms, 16 k-points, further k-points of its own for the field's response): 57 s on 16 vCPUs (Intel Xeon).", "phonopy, phonon spectrum and thermal properties from given force constants (20 atoms): 4 s on 4 vCPUs (AMD EPYC).", "phonopy, phonon density of states from given force constants (20 atoms): 2 s on 4 vCPUs (AMD EPYC).", "phonopy, phonon dispersion from given force constants (20 atoms): 2 s on 4 vCPUs (AMD EPYC).", "Together these used 18 vCPU-hours."]}}